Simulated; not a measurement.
{"material": "amorphous Mg₀.₇B₀.₃O₀.₉₉N₀.₁₁ on GaN", "family": "amorphous insulators on GaN and silicon carbide", "design": {"channel": "GaN", "host": "Mg", "guest": "B", "share": 0.3, "nitrogen": 0.1}, "what": "one periodic stack of amorphous Mg₀.₇B₀.₃O₀.₉₉N₀.₁₁ and GaN(0001), with two interfaces", "formula": "Ga120Mg47B20H18N128O74", "method": "Quenched from the melt with the learned potential PET-MAD, and partly relaxed in r²SCAN with the channel's inner planes held. The barriers use this stack's line-up, HSE06 edges for the channel, and dielectric-dependent PBE0 edges for the vibrating glass. The channel is two mirrored halves, whose backs are capped with hydrogen and face each other across a gap.", "check_against_measurements": {"summary": "Barriers for holes were compared with 18 photoemission values from three groups, mostly of simple oxides on GaN. A change of insulator within one group's values was 0.63 eV off, against 1.03 eV for predicting no change, but among the metal oxides alone it was hardly better than predicting no change. Barriers for electrons failed the same check (1.6 eV off, no better than no change), and oxynitrides, the interface's own dipole and the other properties are unchecked.", "properties": {"barrier for holes": {"bar": "missed, with an error in a change of 0.63 eV, where 0.5 was allowed and predicting no change gives 1.03", "least_change_taken_as_resolved": "0.65 eV"}}, "failed": {"barrier for electrons": "an error in a change of 1.63 eV, against a bar of 0.50 and 1.60 for predicting no change"}}, "known_limit": "Against 12 measured cases on GaN and SiC, ten of this method's conduction edges were within about 0.8 eV, as often high as low. MgO's was about 3 eV too low, and that of an oxide of Al and Ti 1.5 eV too high. So a change in the barrier for electrons between insulators was no better than predicting none.", "caveats": ["By our own rule, a cell is partly crystallised if its cations' strongest Bragg peak is over half a perfect crystal's. Glassy ones have 0.15 to 0.4 of it, and some lie between.", "The hybrid's gaps of these glasses can miss those of real films by about 2 eV either way. Silica's is 9.9 eV against a measured 8.9 (Afanas'ev and Stesmans, 2000), and MgO's barriers on GaN are 2.3 eV for holes and 0.1 for electrons, against a measured 1.2 and 2.8 (Supardan and colleagues, 2019)."], "why_null": "On GaN, this method put the conduction edge about 3 eV too low for MgO, and 1.5 eV too high for an oxide of Al and Ti, so it gives no barrier for electrons for insulators like those.", "against_photoemission": "This very pair wasn't compared. In the check's MgO on GaN, the insulator's conduction edge over the channel's valence edge is 2.91 eV below one group's measured value, and the barrier for holes is 1.12 eV above one group's measured value. Nitrogen moves the valence edge, and this design may miss by another amount.", "quench_ps": 13.8, "partly_crystallised": false, "strongest_bragg_peak_of_the_cations": 0.27, "barriers_ev": {"electrons": null, "holes": 0.982}, "r2scan_gap_at_one_k_point_ev": 1.436, "largest_force_left_ev_angstrom": 0.038, "structure_from_learned_potential": {"lattice_angstrom": [[9.567, 5.524, 0.0], [-9.567, 5.524, 0.0], [0.0, 0.0, 47.135]], "sites_fractional": [["Ga", 0.0042, 0.5029, 0.5961], ["Ga", 0.1718, 0.8375, 0.5929], ["Ga", 0.0017, 0.0008, 0.5945], ["Ga", 0.1693, 0.3336, 0.5957], ["Ga", 0.3367, 0.6684, 0.5964], ["Ga", 0.3365, 0.1666, 0.5959], ["Ga", 0.4973, 0.4963, 0.5945], ["Ga", 0.6664, 0.8338, 0.5934], ["Ga", 0.4998, 0.0043, 0.5931], ["Ga", 0.6738, 0.3393, 0.5993], ["Ga", 0.8356, 0.6662, 0.5948], ["Ga", 0.8327, 0.1638, 0.5959], ["N", 0.1704, 0.6687, 0.5821], ["N", 0.3345, 0.003, 0.5793], ["N", 0.1701, 0.1683, 0.5819], ["N", 0.333, 0.5009, 0.5817], ["N", 0.5, 0.8356, 0.5814], ["N", 0.504, 0.3326, 0.5825], ["N", 0.6667, 0.6647, 0.5818], ["N", 0.8345, 0.9994, 0.581], ["N", 0.6694, 0.1715, 0.5829], ["N", 0.8373, 0.5009, 0.5821], ["N", 0.0017, 0.8333, 0.5815], ["N", 0.0018, 0.3336, 0.5826], ["Ga", 0.1671, 0.6664, 0.5403], ["Ga", 0.3335, 0.0009, 0.539], ["Ga", 0.1677, 0.1672, 0.5403], ["Ga", 0.3331, 0.5001, 0.5402], ["Ga", 0.4994, 0.8332, 0.5399], ["Ga", 0.501, 0.3327, 0.5408], ["Ga", 0.6667, 0.6661, 0.5401], ["Ga", 0.8337, 0.0004, 0.5398], ["Ga", 0.6676, 0.1685, 0.5408], ["Ga", 0.8334, 0.4993, 0.5407], ["Ga", 0.9999, 0.8332, 0.5399], ["Ga", 0.0003, 0.3334, 0.5408], ["N", 0.0, 0.5, 0.5266], ["N", 0.1667, 0.8333, 0.5266], ["N", 0.0, 0.0, 0.5266], ["N", 0.1667, 0.3333, 0.5266], ["N", 0.3333, 0.6667, 0.5266], ["N", 0.3333, 0.1667, 0.5266], ["N", 0.5, 0.5, 0.5266], ["N", 0.6667, 0.8333, 0.5266], ["N", 0.5, 0.0, 0.5266], ["N", 0.6667, 0.3333, 0.5266], ["N", 0.8333, 0.6667, 0.5266], ["N", 0.8333, 0.1667, 0.5266], ["Ga", 0.0, 0.5, 0.4851], ["Ga", 0.1667, 0.8333, 0.4851], ["Ga", 0.0, 0.0, 0.4851], ["Ga", 0.1667, 0.3333, 0.4851], ["Ga", 0.3333, 0.6667, 0.4851], ["Ga", 0.3333, 0.1667, 0.4851], ["Ga", 0.5, 0.5, 0.4851], ["Ga", 0.6667, 0.8333, 0.4851], ["Ga", 0.5, 0.0, 0.4851], ["Ga", 0.6667, 0.3333, 0.4851], ["Ga", 0.8333, 0.6667, 0.4851], ["Ga", 0.8333, 0.1667, 0.4851], ["N", 0.1667, 0.6667, 0.4715], ["N", 0.3333, 1.0, 0.4715], ["N", 0.1667, 0.1667, 0.4715], ["N", 0.3333, 0.5, 0.4715], ["N", 0.5, 0.8333, 0.4715], ["N", 0.5, 0.3333, 0.4715], ["N", 0.6667, 0.6667, 0.4715], ["N", 0.8333, 1.0, 0.4715], ["N", 0.6667, 0.1667, 0.4715], ["N", 0.8333, 0.5, 0.4715], ["N", 0.0, 0.8333, 0.4715], ["N", 1.0, 0.3333, 0.4715], ["Ga", 0.1667, 0.6667, 0.43], ["Ga", 0.3333, 1.0, 0.43], ["Ga", 0.1667, 0.1667, 0.43], ["Ga", 0.3333, 0.5, 0.43], ["Ga", 0.5, 0.8333, 0.43], ["Ga", 0.5, 0.3333, 0.43], ["Ga", 0.6667, 0.6667, 0.43], ["Ga", 0.8333, 1.0, 0.43], ["Ga", 0.6667, 0.1667, 0.43], ["Ga", 0.8333, 0.5, 0.43], ["Ga", 0.0, 0.8333, 0.43], ["Ga", 1.0, 0.3333, 0.43], ["N", 0.0, 0.5, 0.4164], ["N", 0.1667, 0.8333, 0.4164], ["N", 0.0, 0.0, 0.4164], ["N", 0.1667, 0.3333, 0.4164], ["N", 0.3333, 0.6667, 0.4164], ["N", 0.3333, 0.1667, 0.4164], ["N", 0.5, 0.5, 0.4164], ["N", 0.6667, 0.8333, 0.4164], ["N", 0.5, 0.0, 0.4164], ["N", 0.6667, 0.3333, 0.4164], ["N", 0.8333, 0.6667, 0.4164], ["N", 0.8333, 0.1667, 0.4164], ["Ga", 0.0, 0.5, 0.3749], ["Ga", 0.1667, 0.8333, 0.3749], ["Ga", 0.0, 0.0, 0.3749], ["Ga", 0.1667, 0.3333, 0.3749], ["Ga", 0.3333, 0.6667, 0.3749], ["Ga", 0.3333, 0.1667, 0.3749], ["Ga", 0.5, 0.5, 0.3749], ["Ga", 0.6667, 0.8333, 0.3749], ["Ga", 0.5, 0.0, 0.3749], ["Ga", 0.6667, 0.3333, 0.3749], ["Ga", 0.8333, 0.6667, 0.3749], ["Ga", 0.8333, 0.1667, 0.3749], ["N", 0.1667, 0.6667, 0.3613], ["N", 0.3333, 1.0, 0.3613], ["N", 0.1667, 0.1667, 0.3613], ["N", 0.3333, 0.5, 0.3613], ["N", 0.5, 0.8333, 0.3613], ["N", 0.5, 0.3333, 0.3613], ["N", 0.6667, 0.6667, 0.3613], ["N", 0.8333, 1.0, 0.3613], ["N", 0.6667, 0.1667, 0.3613], ["N", 0.8333, 0.5, 0.3613], ["N", 0.0, 0.8333, 0.3613], ["N", 1.0, 0.3333, 0.3613], ["H", 0.3333, 1.0, 0.3396], ["H", 0.1667, 0.1667, 0.3396], ["H", 0.3333, 0.5, 0.3396], ["H", 0.5, 0.8333, 0.3396], ["H", 0.6667, 0.6667, 0.3396], ["H", 0.6667, 0.1667, 0.3396], ["H", 0.8333, 0.5, 0.3396], ["H", 0.0, 0.8333, 0.3396], ["H", 1.0, 0.3333, 0.3396], ["Ga", 0.0089, 0.5031, 0.998], ["Ga", 0.1619, 0.8343, 0.0028], ["Ga", 0.9927, 0.9984, 0.0007], ["Ga", 0.1697, 0.3277, 0.0004], ["Ga", 0.3361, 0.6692, 0.0033], ["Ga", 0.3315, 0.1669, 0.0001], ["Ga", 0.4974, 0.5036, 0.9983], ["Ga", 0.6658, 0.8351, 0.0019], ["Ga", 0.5022, 0.0034, 0.0014], ["Ga", 0.6697, 0.3365, 0.9989], ["Ga", 0.8397, 0.6701, 0.0003], ["Ga", 0.8356, 0.1693, 0.0008], ["N", 0.1691, 0.6705, 0.014], ["N", 0.3327, 0.0016, 0.0137], ["N", 0.1635, 0.1604, 0.0142], ["N", 0.3312, 0.4978, 0.0142], ["N", 0.5013, 0.8364, 0.0151], ["N", 0.5001, 0.3369, 0.0117], ["N", 0.6679, 0.6662, 0.012], ["N", 0.8311, 0.0003, 0.0159], ["N", 0.6685, 0.1707, 0.0142], ["N", 0.8387, 0.5024, 0.0128], ["N", 0.9971, 0.8364, 0.015], ["N", 0.0058, 0.3358, 0.0129], ["Ga", 0.1661, 0.6663, 0.0555], ["Ga", 0.3336, 0.0007, 0.0553], ["Ga", 0.166, 0.1654, 0.0554], ["Ga", 0.3331, 0.4988, 0.0555], ["Ga", 0.5007, 0.8344, 0.056], ["Ga", 0.5006, 0.3342, 0.0542], ["Ga", 0.6669, 0.6663, 0.0546], ["Ga", 0.8335, 0.0004, 0.0561], ["Ga", 0.6675, 0.1676, 0.0552], ["Ga", 0.8343, 0.5, 0.0544], ["Ga", 0.999, 0.834, 0.0559], ["Ga", 0.0009, 0.334, 0.0547], ["N", 0.0, 0.5, 0.0687], ["N", 0.1667, 0.8333, 0.0687], ["N", 0.0, 0.0, 0.0687], ["N", 0.1667, 0.3333, 0.0687], ["N", 0.3333, 0.6667, 0.0687], ["N", 0.3333, 0.1667, 0.0687], ["N", 0.5, 0.5, 0.0687], ["N", 0.6667, 0.8333, 0.0687], ["N", 0.5, 0.0, 0.0687], ["N", 0.6667, 0.3333, 0.0687], ["N", 0.8333, 0.6667, 0.0687], ["N", 0.8333, 0.1667, 0.0687], ["Ga", 0.0, 0.5, 0.1102], ["Ga", 0.1667, 0.8333, 0.1102], ["Ga", 0.0, 0.0, 0.1102], ["Ga", 0.1667, 0.3333, 0.1102], ["Ga", 0.3333, 0.6667, 0.1102], ["Ga", 0.3333, 0.1667, 0.1102], ["Ga", 0.5, 0.5, 0.1102], ["Ga", 0.6667, 0.8333, 0.1102], ["Ga", 0.5, 0.0, 0.1102], ["Ga", 0.6667, 0.3333, 0.1102], ["Ga", 0.8333, 0.6667, 0.1102], ["Ga", 0.8333, 0.1667, 0.1102], ["N", 0.1667, 0.6667, 0.1238], ["N", 0.3333, 1.0, 0.1238], ["N", 0.1667, 0.1667, 0.1238], ["N", 0.3333, 0.5, 0.1238], ["N", 0.5, 0.8333, 0.1238], ["N", 0.5, 0.3333, 0.1238], ["N", 0.6667, 0.6667, 0.1238], ["N", 0.8333, 1.0, 0.1238], ["N", 0.6667, 0.1667, 0.1238], ["N", 0.8333, 0.5, 0.1238], ["N", 0.0, 0.8333, 0.1238], ["N", 1.0, 0.3333, 0.1238], ["Ga", 0.1667, 0.6667, 0.1653], ["Ga", 0.3333, 1.0, 0.1653], ["Ga", 0.1667, 0.1667, 0.1653], ["Ga", 0.3333, 0.5, 0.1653], ["Ga", 0.5, 0.8333, 0.1653], ["Ga", 0.5, 0.3333, 0.1653], ["Ga", 0.6667, 0.6667, 0.1653], ["Ga", 0.8333, 1.0, 0.1653], ["Ga", 0.6667, 0.1667, 0.1653], ["Ga", 0.8333, 0.5, 0.1653], ["Ga", 0.0, 0.8333, 0.1653], ["Ga", 1.0, 0.3333, 0.1653], ["N", 0.0, 0.5, 0.1789], ["N", 0.1667, 0.8333, 0.1789], ["N", 0.0, 0.0, 0.1789], ["N", 0.1667, 0.3333, 0.1789], ["N", 0.3333, 0.6667, 0.1789], ["N", 0.3333, 0.1667, 0.1789], ["N", 0.5, 0.5, 0.1789], ["N", 0.6667, 0.8333, 0.1789], ["N", 0.5, 0.0, 0.1789], ["N", 0.6667, 0.3333, 0.1789], ["N", 0.8333, 0.6667, 0.1789], ["N", 0.8333, 0.1667, 0.1789], ["Ga", 0.0, 0.5, 0.2204], ["Ga", 0.1667, 0.8333, 0.2204], ["Ga", 0.0, 0.0, 0.2204], ["Ga", 0.1667, 0.3333, 0.2204], ["Ga", 0.3333, 0.6667, 0.2204], ["Ga", 0.3333, 0.1667, 0.2204], ["Ga", 0.5, 0.5, 0.2204], ["Ga", 0.6667, 0.8333, 0.2204], ["Ga", 0.5, 0.0, 0.2204], ["Ga", 0.6667, 0.3333, 0.2204], ["Ga", 0.8333, 0.6667, 0.2204], ["Ga", 0.8333, 0.1667, 0.2204], ["N", 0.1667, 0.6667, 0.234], ["N", 0.3333, 1.0, 0.234], ["N", 0.1667, 0.1667, 0.234], ["N", 0.3333, 0.5, 0.234], ["N", 0.5, 0.8333, 0.234], ["N", 0.5, 0.3333, 0.234], ["N", 0.6667, 0.6667, 0.234], ["N", 0.8333, 1.0, 0.234], ["N", 0.6667, 0.1667, 0.234], ["N", 0.8333, 0.5, 0.234], ["N", 0.0, 0.8333, 0.234], ["N", 1.0, 0.3333, 0.234], ["H", 0.3333, 1.0, 0.2556], ["H", 0.1667, 0.1667, 0.2556], ["H", 0.3333, 0.5, 0.2556], ["H", 0.5, 0.8333, 0.2556], ["H", 0.6667, 0.6667, 0.2556], ["H", 0.6667, 0.1667, 0.2556], ["H", 0.8333, 0.5, 0.2556], ["H", 0.0, 0.8333, 0.2556], ["H", 1.0, 0.3333, 0.2556], ["O", 0.4345, 0.1206, 0.879], ["Mg", 0.8171, 0.7265, 0.7947], ["B", 0.1471, 0.6649, 0.7526], ["Mg", 0.7531, 0.9904, 0.7614], ["B", 0.6187, 0.6879, 0.7561], ["O", 0.6574, 0.8279, 0.6327], ["O", 0.3603, 0.1328, 0.7451], ["B", 0.0428, 0.979, 0.6993], ["O", 0.0126, 0.9421, 0.8688], ["B", 0.5839, 0.7479, 0.8905], ["O", 0.3134, 0.5389, 0.925], ["O", 0.9198, 0.9032, 0.6837], ["Mg", 0.1688, 0.1567, 0.6508], ["Mg", 0.9019, 0.9048, 0.9065], ["O", 0.1825, 0.435, 0.8543], ["N", 0.8336, 0.139, 0.9613], ["Mg", 0.8577, 0.505, 0.9455], ["O", 0.5476, 0.4174, 0.8845], ["B", 0.9236, 0.4774, 0.8931], ["O", 0.3409, 0.6774, 0.8143], ["B", 0.3812, 0.5711, 0.95], ["O", 0.3163, 0.1607, 0.9599], ["Mg", 0.4984, 0.8537, 0.9405], ["O", 0.9521, 0.2853, 0.7783], ["B", 0.8115, 0.9995, 0.9609], ["O", 0.0152, 0.8602, 0.781], ["O", 0.5088, 0.4113, 0.7918], ["N", 0.6332, 0.1945, 0.7081], ["O", 0.1871, 0.2869, 0.9617], ["O", 0.8511, 0.0482, 0.7256], ["Mg", 0.177, 0.8123, 0.703], ["Mg", 0.1169, 0.252, 0.7803], ["Mg", 0.6207, 0.2944, 0.8982], ["O", 0.8064, 0.4792, 0.9051], ["Mg", 0.441, 0.5475, 0.7927], ["O", 0.2392, 0.2594, 0.851], ["N", 0.9757, 0.3101, 0.6911], ["O", 0.6135, 0.6495, 0.686], ["B", 0.2275, 0.3643, 0.8374], ["O", 0.1717, 0.328, 0.6361], ["B", 0.5284, 0.5182, 0.691], ["O", 0.4738, 0.638, 0.8761], ["O", 0.087, 0.5471, 0.8116], ["O", 0.8885, 0.6876, 0.9612], ["Mg", 0.3547, 0.8662, 0.8254], ["O", 0.7624, 0.4657, 0.703], ["O", 0.4043, 0.9782, 0.791], ["B", 0.6311, 0.4132, 0.7832], ["Mg", 0.0044, 0.8282, 0.6518], ["O", 0.6587, 0.1458, 0.9068], ["Mg", 0.3291, 0.4966, 0.6554], ["O", 0.6443, 0.7424, 0.7837], ["O", 0.2022, 0.8765, 0.6331], ["Mg", 0.0139, 0.1967, 0.9396], ["Mg", 0.1934, 0.6331, 0.9317], ["B", 0.2134, 0.6042, 0.7983], ["O", 0.4966, 0.0111, 0.9625], ["Mg", 0.1938, 0.9551, 0.7561], ["O", 0.2002, 0.3133, 0.7417], ["O", 0.054, 0.5825, 0.9003], ["O", 0.2832, 0.2649, 0.9179], ["Mg", 0.994, 0.3253, 0.6474], ["O", 0.0168, 0.8223, 0.9207], ["O", 0.836, 0.6737, 0.6346], ["Mg", 0.3122, 0.2427, 0.7206], ["O", 0.0149, 0.5048, 0.6355], ["O", 0.6804, 0.8782, 0.9625], ["B", 0.3332, 0.0041, 0.6357], ["N", 0.4354, 0.3847, 0.6902], ["O", 0.9161, 0.1579, 0.8479], ["B", 0.923, 0.825, 0.8531], ["O", 0.8152, 0.3069, 0.8141], ["Mg", 0.9196, 0.4745, 0.7852], ["Mg", 0.8672, 0.5299, 0.6569], ["Mg", 0.6765, 0.1646, 0.947], ["O", 0.274, 0.798, 0.8627], ["Mg", 0.7482, 0.8541, 0.7064], ["B", 0.2694, 0.2426, 0.9458], ["Mg", 0.6595, 0.6611, 0.6447], ["Mg", 0.058, 0.1392, 0.8696], ["O", 0.469, 0.1903, 0.831], ["O", 0.3445, 0.6688, 0.6358], ["B", 0.8407, 0.2247, 0.7959], ["O", 0.2536, 0.39, 0.8088], ["O", 0.3207, 0.8404, 0.9217], ["Mg", 0.8168, 0.1605, 0.8843], ["Mg", 0.536, 0.1329, 0.7479], ["B", 0.0996, 0.4269, 0.6928], ["Mg", 0.4458, 0.9331, 0.8877], ["Mg", 0.7328, 0.5903, 0.8827], ["Mg", 0.0353, 0.2033, 0.7188], ["O", 0.5281, 0.0216, 0.8465], ["Mg", 0.3177, 0.9837, 0.9447], ["O", 0.1779, 0.1014, 0.7871], ["O", 0.6024, 0.2716, 0.7782], ["N", 0.7664, 0.5311, 0.7798], ["O", 0.4638, 0.5209, 0.9599], ["O", 0.5675, 0.8543, 0.9013], ["Mg", 0.5986, 0.14, 0.8085], ["O", 0.6639, 0.9512, 0.6818], ["Mg", 0.3985, 0.8323, 0.7656], ["O", 0.842, 0.1535, 0.6345], ["O", 0.0072, 0.5937, 0.7491], ["O", 0.3491, 0.8462, 0.6827], ["O", 0.9399, 0.0305, 0.7862], ["N", 0.3372, 0.1374, 0.6369], ["Mg", 0.8237, 0.9836, 0.6506], ["Mg", 0.1016, 0.7692, 0.8841], ["O", 0.8417, 0.8298, 0.8317], ["B", 0.0131, 0.7904, 0.9484], ["O", 0.8963, 0.3676, 0.8764], ["Mg", 0.5017, 0.3242, 0.6521], ["Mg", 0.4021, 0.4586, 0.9009], ["N", 0.2296, 0.5341, 0.6918], ["Mg", 0.3048, 0.6354, 0.8578], ["O", 0.1375, 0.8528, 0.964], ["N", 0.2341, 0.6196, 0.7675], ["Mg", 0.4087, 0.2711, 0.8608], ["O", 0.0329, 0.5214, 0.9596], ["O", 0.2277, 0.8029, 0.7424], ["Mg", 0.986, 0.3741, 0.8401], ["O", 0.7324, 0.7279, 0.7384], ["Mg", 0.1927, 0.6755, 0.6587], ["O", 0.7379, 0.0816, 0.7963], ["Mg", 0.4983, 0.8547, 0.6523], ["B", 0.0411, 0.9925, 0.7858], ["O", 0.9332, 0.9856, 0.9614], ["O", 0.5626, 0.9592, 0.7442], ["Mg", 0.8323, 0.6027, 0.7389], ["O", 0.1298, 0.1228, 0.6934], ["O", 0.4539, 0.9921, 0.6321], ["O", 0.7087, 0.7478, 0.8956], ["O", 0.4807, 0.5995, 0.7495], ["Mg", 0.2899, 0.519, 0.7344], ["Mg", 0.3886, 0.1971, 0.7883], ["B", 0.4764, 0.1088, 0.8522], ["O", 0.367, 0.6771, 0.9642], ["O", 0.4893, 0.4903, 0.6341], ["O", 0.0876, 0.9184, 0.7182], ["O", 0.0019, 0.9963, 0.6336], ["B", 0.6961, 0.331, 0.7052], ["O", 0.6872, 0.3713, 0.6381], ["O", 0.694, 0.3405, 0.9604], ["Mg", 0.7836, 0.1432, 0.6989], ["Mg", 0.8364, 0.0034, 0.8218], ["Mg", 0.514, 0.9601, 0.7043], ["O", 0.9448, 0.1043, 0.9044], ["O", 0.0363, 0.6967, 0.6754], ["O", 0.9137, 0.7012, 0.862]]}, "structure_after_r2scan": {"lattice_angstrom": [[9.567, 5.524, 0.0], [-9.567, 5.524, 0.0], [0.0, 0.0, 47.135]], "sites_fractional": [["Ga", 0.0022, 0.4993, 0.5962], ["Ga", 0.1703, 0.8351, 0.5929], ["Ga", 0.0005, 0.9984, 0.5945], ["Ga", 0.1676, 0.3308, 0.5957], ["Ga", 0.335, 0.6653, 0.5963], ["Ga", 0.335, 0.1635, 0.5959], ["Ga", 0.4951, 0.4929, 0.5943], ["Ga", 0.6654, 0.8316, 0.5932], ["Ga", 0.4985, 0.0016, 0.5932], ["Ga", 0.6718, 0.3367, 0.5988], ["Ga", 0.834, 0.6635, 0.5947], ["Ga", 0.8316, 0.1611, 0.5957], ["N", 0.1687, 0.6661, 0.5822], ["N", 0.3334, 0.0005, 0.5793], ["N", 0.169, 0.1661, 0.5818], ["N", 0.3313, 0.4983, 0.5816], ["N", 0.4986, 0.8332, 0.5814], ["N", 0.5022, 0.3298, 0.5821], ["N", 0.6651, 0.6621, 0.5816], ["N", 0.8336, 0.997, 0.5807], ["N", 0.6681, 0.1687, 0.5827], ["N", 0.8362, 0.4987, 0.582], ["N", 0.0005, 0.8309, 0.5814], ["N", 0.0006, 0.3311, 0.5824], ["Ga", 0.1669, 0.6661, 0.5405], ["Ga", 0.3334, 0.0007, 0.5391], ["Ga", 0.1676, 0.1671, 0.5404], ["Ga", 0.3328, 0.4997, 0.5403], ["Ga", 0.4992, 0.8331, 0.54], ["Ga", 0.5007, 0.3323, 0.5408], ["Ga", 0.6665, 0.6658, 0.5402], ["Ga", 0.8336, 0.0002, 0.5399], ["Ga", 0.6674, 0.1681, 0.5409], ["Ga", 0.8334, 0.4992, 0.5407], ["Ga", 0.9998, 0.833, 0.54], ["Ga", 0.0003, 0.3331, 0.5408], ["N", 0.0, 0.5, 0.5266], ["N", 0.1667, 0.8333, 0.5266], ["N", 0.0, 0.0, 0.5266], ["N", 0.1667, 0.3333, 0.5266], ["N", 0.3333, 0.6667, 0.5266], ["N", 0.3333, 0.1667, 0.5266], ["N", 0.5, 0.5, 0.5266], ["N", 0.6667, 0.8333, 0.5266], ["N", 0.5, 0.0, 0.5266], ["N", 0.6667, 0.3333, 0.5266], ["N", 0.8333, 0.6667, 0.5266], ["N", 0.8333, 0.1667, 0.5266], ["Ga", 0.0, 0.5, 0.4851], ["Ga", 0.1667, 0.8333, 0.4851], ["Ga", 0.0, 0.0, 0.4851], ["Ga", 0.1667, 0.3333, 0.4851], ["Ga", 0.3333, 0.6667, 0.4851], ["Ga", 0.3333, 0.1667, 0.4851], ["Ga", 0.5, 0.5, 0.4851], ["Ga", 0.6667, 0.8333, 0.4851], ["Ga", 0.5, 0.0, 0.4851], ["Ga", 0.6667, 0.3333, 0.4851], ["Ga", 0.8333, 0.6667, 0.4851], ["Ga", 0.8333, 0.1667, 0.4851], ["N", 0.1667, 0.6667, 0.4715], ["N", 0.3333, 1.0, 0.4715], ["N", 0.1667, 0.1667, 0.4715], ["N", 0.3333, 0.5, 0.4715], ["N", 0.5, 0.8333, 0.4715], ["N", 0.5, 0.3333, 0.4715], ["N", 0.6667, 0.6667, 0.4715], ["N", 0.8333, 1.0, 0.4715], ["N", 0.6667, 0.1667, 0.4715], ["N", 0.8333, 0.5, 0.4715], ["N", 0.0, 0.8333, 0.4715], ["N", 1.0, 0.3333, 0.4715], ["Ga", 0.1667, 0.6667, 0.43], ["Ga", 0.3333, 1.0, 0.43], ["Ga", 0.1667, 0.1667, 0.43], ["Ga", 0.3333, 0.5, 0.43], ["Ga", 0.5, 0.8333, 0.43], ["Ga", 0.5, 0.3333, 0.43], ["Ga", 0.6667, 0.6667, 0.43], ["Ga", 0.8333, 1.0, 0.43], ["Ga", 0.6667, 0.1667, 0.43], ["Ga", 0.8333, 0.5, 0.43], ["Ga", 0.0, 0.8333, 0.43], ["Ga", 1.0, 0.3333, 0.43], ["N", 0.0, 0.5, 0.4164], ["N", 0.1667, 0.8333, 0.4164], ["N", 0.0, 0.0, 0.4164], ["N", 0.1667, 0.3333, 0.4164], ["N", 0.3333, 0.6667, 0.4164], ["N", 0.3333, 0.1667, 0.4164], ["N", 0.5, 0.5, 0.4164], ["N", 0.6667, 0.8333, 0.4164], ["N", 0.5, 0.0, 0.4164], ["N", 0.6667, 0.3333, 0.4164], ["N", 0.8333, 0.6667, 0.4164], ["N", 0.8333, 0.1667, 0.4164], ["Ga", 0.0, 0.5, 0.3749], ["Ga", 0.1667, 0.8333, 0.3749], ["Ga", 0.0, 0.0, 0.3749], ["Ga", 0.1667, 0.3333, 0.3749], ["Ga", 0.3333, 0.6667, 0.3749], ["Ga", 0.3333, 0.1667, 0.3749], ["Ga", 0.5, 0.5, 0.3749], ["Ga", 0.6667, 0.8333, 0.3749], ["Ga", 0.5, 0.0, 0.3749], ["Ga", 0.6667, 0.3333, 0.3749], ["Ga", 0.8333, 0.6667, 0.3749], ["Ga", 0.8333, 0.1667, 0.3749], ["N", 0.1667, 0.6667, 0.3613], ["N", 0.3333, 1.0, 0.3613], ["N", 0.1667, 0.1667, 0.3613], ["N", 0.3333, 0.5, 0.3613], ["N", 0.5, 0.8333, 0.3613], ["N", 0.5, 0.3333, 0.3613], ["N", 0.6667, 0.6667, 0.3613], ["N", 0.8333, 1.0, 0.3613], ["N", 0.6667, 0.1667, 0.3613], ["N", 0.8333, 0.5, 0.3613], ["N", 0.0, 0.8333, 0.3613], ["N", 1.0, 0.3333, 0.3613], ["H", 0.3333, 1.0, 0.3396], ["H", 0.1667, 0.1667, 0.3396], ["H", 0.3333, 0.5, 0.3396], ["H", 0.5, 0.8333, 0.3396], ["H", 0.6667, 0.6667, 0.3396], ["H", 0.6667, 0.1667, 0.3396], ["H", 0.8333, 0.5, 0.3396], ["H", 0.0, 0.8333, 0.3396], ["H", 1.0, 0.3333, 0.3396], ["Ga", 0.0077, 0.5039, 0.9977], ["Ga", 0.1606, 0.835, 0.0021], ["Ga", 0.9925, 0.999, 0.0006], ["Ga", 0.1679, 0.3282, 0.0011], ["Ga", 0.3354, 0.6688, 0.0022], ["Ga", 0.3312, 0.1684, 0.9999], ["Ga", 0.4958, 0.5034, 0.9978], ["Ga", 0.6657, 0.8363, 0.0011], ["Ga", 0.5012, 0.0037, 0.001], ["Ga", 0.6692, 0.3369, 0.9986], ["Ga", 0.8385, 0.6705, 0.0], ["Ga", 0.836, 0.1703, 0.0001], ["N", 0.1693, 0.6718, 0.0136], ["N", 0.3318, 0.0022, 0.0134], ["N", 0.1632, 0.1605, 0.0144], ["N", 0.3308, 0.4988, 0.0142], ["N", 0.5006, 0.8362, 0.0145], ["N", 0.4998, 0.3377, 0.0117], ["N", 0.6668, 0.6669, 0.0117], ["N", 0.8307, 0.001, 0.0156], ["N", 0.6682, 0.1708, 0.0139], ["N", 0.838, 0.5033, 0.0128], ["N", 0.9963, 0.8366, 0.015], ["N", 0.0046, 0.3368, 0.013], ["Ga", 0.1663, 0.6666, 0.0551], ["Ga", 0.3334, 0.0007, 0.055], ["Ga", 0.1659, 0.1652, 0.0554], ["Ga", 0.3331, 0.4993, 0.0553], ["Ga", 0.5006, 0.8343, 0.0556], ["Ga", 0.5005, 0.3343, 0.0541], ["Ga", 0.6667, 0.6664, 0.0543], ["Ga", 0.8333, 0.0005, 0.0558], ["Ga", 0.6674, 0.1676, 0.0549], ["Ga", 0.8342, 0.5001, 0.0543], ["Ga", 0.9989, 0.834, 0.0558], ["Ga", 0.0005, 0.334, 0.0546], ["N", 0.0, 0.5, 0.0687], ["N", 0.1667, 0.8333, 0.0687], ["N", 0.0, 0.0, 0.0687], ["N", 0.1667, 0.3333, 0.0687], ["N", 0.3333, 0.6667, 0.0687], ["N", 0.3333, 0.1667, 0.0687], ["N", 0.5, 0.5, 0.0687], ["N", 0.6667, 0.8333, 0.0687], ["N", 0.5, 0.0, 0.0687], ["N", 0.6667, 0.3333, 0.0687], ["N", 0.8333, 0.6667, 0.0687], ["N", 0.8333, 0.1667, 0.0687], ["Ga", 0.0, 0.5, 0.1102], ["Ga", 0.1667, 0.8333, 0.1102], ["Ga", 0.0, 0.0, 0.1102], ["Ga", 0.1667, 0.3333, 0.1102], ["Ga", 0.3333, 0.6667, 0.1102], ["Ga", 0.3333, 0.1667, 0.1102], ["Ga", 0.5, 0.5, 0.1102], ["Ga", 0.6667, 0.8333, 0.1102], ["Ga", 0.5, 0.0, 0.1102], ["Ga", 0.6667, 0.3333, 0.1102], ["Ga", 0.8333, 0.6667, 0.1102], ["Ga", 0.8333, 0.1667, 0.1102], ["N", 0.1667, 0.6667, 0.1238], ["N", 0.3333, 1.0, 0.1238], ["N", 0.1667, 0.1667, 0.1238], ["N", 0.3333, 0.5, 0.1238], ["N", 0.5, 0.8333, 0.1238], ["N", 0.5, 0.3333, 0.1238], ["N", 0.6667, 0.6667, 0.1238], ["N", 0.8333, 1.0, 0.1238], ["N", 0.6667, 0.1667, 0.1238], ["N", 0.8333, 0.5, 0.1238], ["N", 0.0, 0.8333, 0.1238], ["N", 1.0, 0.3333, 0.1238], ["Ga", 0.1667, 0.6667, 0.1653], ["Ga", 0.3333, 1.0, 0.1653], ["Ga", 0.1667, 0.1667, 0.1653], ["Ga", 0.3333, 0.5, 0.1653], ["Ga", 0.5, 0.8333, 0.1653], ["Ga", 0.5, 0.3333, 0.1653], ["Ga", 0.6667, 0.6667, 0.1653], ["Ga", 0.8333, 1.0, 0.1653], ["Ga", 0.6667, 0.1667, 0.1653], ["Ga", 0.8333, 0.5, 0.1653], ["Ga", 0.0, 0.8333, 0.1653], ["Ga", 1.0, 0.3333, 0.1653], ["N", 0.0, 0.5, 0.1789], ["N", 0.1667, 0.8333, 0.1789], ["N", 0.0, 0.0, 0.1789], ["N", 0.1667, 0.3333, 0.1789], ["N", 0.3333, 0.6667, 0.1789], ["N", 0.3333, 0.1667, 0.1789], ["N", 0.5, 0.5, 0.1789], ["N", 0.6667, 0.8333, 0.1789], ["N", 0.5, 0.0, 0.1789], ["N", 0.6667, 0.3333, 0.1789], ["N", 0.8333, 0.6667, 0.1789], ["N", 0.8333, 0.1667, 0.1789], ["Ga", 0.0, 0.5, 0.2204], ["Ga", 0.1667, 0.8333, 0.2204], ["Ga", 0.0, 0.0, 0.2204], ["Ga", 0.1667, 0.3333, 0.2204], ["Ga", 0.3333, 0.6667, 0.2204], ["Ga", 0.3333, 0.1667, 0.2204], ["Ga", 0.5, 0.5, 0.2204], ["Ga", 0.6667, 0.8333, 0.2204], ["Ga", 0.5, 0.0, 0.2204], ["Ga", 0.6667, 0.3333, 0.2204], ["Ga", 0.8333, 0.6667, 0.2204], ["Ga", 0.8333, 0.1667, 0.2204], ["N", 0.1667, 0.6667, 0.234], ["N", 0.3333, 1.0, 0.234], ["N", 0.1667, 0.1667, 0.234], ["N", 0.3333, 0.5, 0.234], ["N", 0.5, 0.8333, 0.234], ["N", 0.5, 0.3333, 0.234], ["N", 0.6667, 0.6667, 0.234], ["N", 0.8333, 1.0, 0.234], ["N", 0.6667, 0.1667, 0.234], ["N", 0.8333, 0.5, 0.234], ["N", 0.0, 0.8333, 0.234], ["N", 1.0, 0.3333, 0.234], ["H", 0.3333, 1.0, 0.2556], ["H", 0.1667, 0.1667, 0.2556], ["H", 0.3333, 0.5, 0.2556], ["H", 0.5, 0.8333, 0.2556], ["H", 0.6667, 0.6667, 0.2556], ["H", 0.6667, 0.1667, 0.2556], ["H", 0.8333, 0.5, 0.2556], ["H", 0.0, 0.8333, 0.2556], ["H", 1.0, 0.3333, 0.2556], ["O", 0.4287, 0.1202, 0.8775], ["Mg", 0.8144, 0.7231, 0.7933], ["B", 0.1402, 0.6546, 0.7519], ["Mg", 0.7386, 0.9688, 0.7619], ["B", 0.6177, 0.6791, 0.7539], ["O", 0.6557, 0.8238, 0.6323], ["O", 0.3553, 0.1216, 0.7436], ["B", 0.0348, 0.9717, 0.6992], ["O", 0.0007, 0.9355, 0.8674], ["B", 0.5689, 0.7368, 0.8894], ["O", 0.3062, 0.5291, 0.9243], ["O", 0.913, 0.8967, 0.6831], ["Mg", 0.1665, 0.1523, 0.6512], ["Mg", 0.8861, 0.8939, 0.9053], ["O", 0.1703, 0.439, 0.8546], ["N", 0.8359, 0.1411, 0.9606], ["Mg", 0.8551, 0.5063, 0.9447], ["O", 0.5328, 0.4089, 0.8843], ["B", 0.9121, 0.4718, 0.8927], ["O", 0.3307, 0.6754, 0.8141], ["B", 0.3773, 0.5644, 0.9491], ["O", 0.316, 0.1642, 0.9596], ["Mg", 0.496, 0.8532, 0.9399], ["O", 0.9478, 0.2787, 0.7771], ["B", 0.8131, 0.0016, 0.9605], ["O", 0.0126, 0.8559, 0.7809], ["O", 0.5016, 0.3983, 0.7926], ["N", 0.6264, 0.1849, 0.7065], ["O", 0.1817, 0.2866, 0.963], ["O", 0.8443, 0.0328, 0.7266], ["Mg", 0.1702, 0.8038, 0.7028], ["Mg", 0.1114, 0.2428, 0.7816], ["Mg", 0.6059, 0.287, 0.8986], ["O", 0.7936, 0.4713, 0.9047], ["Mg", 0.4239, 0.5237, 0.7914], ["O", 0.2455, 0.2791, 0.8572], ["N", 0.9703, 0.298, 0.692], ["O", 0.5958, 0.6431, 0.6844], ["B", 0.2209, 0.3678, 0.8398], ["O", 0.1689, 0.323, 0.6359], ["B", 0.519, 0.5116, 0.6909], ["O", 0.4594, 0.6287, 0.8745], ["O", 0.0769, 0.5418, 0.8103], ["O", 0.8849, 0.6876, 0.9609], ["Mg", 0.3465, 0.8633, 0.8248], ["O", 0.7601, 0.4559, 0.7004], ["O", 0.401, 0.9744, 0.7903], ["B", 0.6259, 0.4051, 0.7828], ["Mg", 0.0013, 0.8231, 0.6517], ["O", 0.647, 0.139, 0.9067], ["Mg", 0.3265, 0.4905, 0.6556], ["O", 0.659, 0.7626, 0.7783], ["O", 0.1985, 0.8726, 0.6327], ["Mg", 0.0172, 0.1917, 0.9379], ["Mg", 0.1886, 0.6289, 0.9309], ["B", 0.2051, 0.6, 0.7977], ["O", 0.494, 0.0109, 0.9621], ["Mg", 0.1868, 0.9465, 0.7552], ["O", 0.1969, 0.3051, 0.7428], ["O", 0.0417, 0.5787, 0.9004], ["O", 0.2431, 0.2428, 0.9184], ["Mg", 0.9905, 0.3182, 0.6481], ["O", 0.0099, 0.8221, 0.9203], ["O", 0.8323, 0.6692, 0.6343], ["Mg", 0.3065, 0.2347, 0.7205], ["O", 0.0104, 0.4967, 0.6355], ["O", 0.6807, 0.8809, 0.9619], ["B", 0.3303, 0.999, 0.6358], ["N", 0.4295, 0.3771, 0.6899], ["O", 0.9171, 0.158, 0.8479], ["B", 0.9089, 0.8158, 0.8524], ["O", 0.8091, 0.2989, 0.8128], ["Mg", 0.911, 0.4665, 0.784], ["Mg", 0.8627, 0.5231, 0.6573], ["Mg", 0.6758, 0.1646, 0.9467], ["O", 0.2634, 0.7978, 0.8622], ["Mg", 0.741, 0.8428, 0.7059], ["B", 0.2561, 0.2366, 0.9466], ["Mg", 0.6549, 0.6557, 0.6444], ["Mg", 0.0534, 0.1341, 0.871], ["O", 0.4693, 0.184, 0.8293], ["O", 0.341, 0.6619, 0.6356], ["B", 0.8376, 0.2172, 0.7948], ["O", 0.2452, 0.3788, 0.8112], ["O", 0.3152, 0.8379, 0.9216], ["Mg", 0.8079, 0.1556, 0.8841], ["Mg", 0.5334, 0.127, 0.7465], ["B", 0.0941, 0.4159, 0.6935], ["Mg", 0.4372, 0.9299, 0.8873], ["Mg", 0.717, 0.5803, 0.8826], ["Mg", 0.0281, 0.1931, 0.7208], ["O", 0.5232, 0.0148, 0.8463], ["Mg", 0.3143, 0.9837, 0.9443], ["O", 0.1827, 0.0947, 0.7875], ["O", 0.6, 0.2647, 0.7768], ["N", 0.7583, 0.5252, 0.7787], ["O", 0.4594, 0.5145, 0.9595], ["O", 0.5536, 0.8442, 0.9001], ["Mg", 0.5973, 0.1321, 0.8075], ["O", 0.6592, 0.9439, 0.6816], ["Mg", 0.3918, 0.8261, 0.7651], ["O", 0.8411, 0.1483, 0.634], ["O", 0.0008, 0.5821, 0.7478], ["O", 0.3425, 0.8386, 0.682], ["O", 0.9487, 0.0336, 0.7882], ["N", 0.3354, 0.1329, 0.6367], ["Mg", 0.821, 0.9788, 0.651], ["Mg", 0.0887, 0.7655, 0.8836], ["O", 0.8282, 0.8195, 0.8307], ["B", 0.0085, 0.7924, 0.9481], ["O", 0.8868, 0.3627, 0.876], ["Mg", 0.4994, 0.3189, 0.6523], ["Mg", 0.3654, 0.433, 0.8962], ["N", 0.2236, 0.5246, 0.6916], ["Mg", 0.2961, 0.6373, 0.8572], ["O", 0.1337, 0.8565, 0.9635], ["N", 0.2291, 0.6117, 0.7669], ["Mg", 0.415, 0.2771, 0.8562], ["O", 0.0302, 0.5238, 0.9594], ["O", 0.2202, 0.7936, 0.742], ["Mg", 0.9761, 0.3702, 0.8395], ["O", 0.7209, 0.7007, 0.7347], ["Mg", 0.188, 0.6656, 0.659], ["O", 0.7363, 0.0737, 0.7957], ["Mg", 0.4944, 0.8471, 0.6523], ["B", 0.0446, 0.9894, 0.7869], ["O", 0.9341, 0.9864, 0.9616], ["O", 0.5552, 0.9511, 0.7432], ["Mg", 0.8247, 0.5886, 0.7374], ["O", 0.1224, 0.1157, 0.6936], ["O", 0.45, 0.9851, 0.6318], ["O", 0.6943, 0.7381, 0.8945], ["O", 0.4768, 0.5859, 0.7505], ["Mg", 0.2852, 0.5104, 0.7344], ["Mg", 0.3881, 0.1817, 0.7869], ["B", 0.4732, 0.104, 0.8514], ["O", 0.3658, 0.6735, 0.9631], ["O", 0.4859, 0.4841, 0.6335], ["O", 0.0795, 0.9094, 0.7177], ["O", 0.0002, 0.9927, 0.6335], ["B", 0.692, 0.3213, 0.7034], ["O", 0.6839, 0.368, 0.6373], ["O", 0.6936, 0.3406, 0.9602], ["Mg", 0.778, 0.1315, 0.7005], ["Mg", 0.8358, 0.0006, 0.8222], ["Mg", 0.5073, 0.954, 0.7034], ["O", 0.9277, 0.0914, 0.9041], ["O", 0.0322, 0.6905, 0.6748], ["O", 0.8989, 0.693, 0.8621]]}, "definitions": "The barrier for holes is the channel's valence edge less the insulator's, and that for electrons is the insulator's conduction edge less the channel's. By our own rule, the glass's valence edge passes over one filled level for every 20 anions, which in oxides usually puts it 0.2 to 0.7 eV under the highest, and with nitrogen can put it further. Its conduction edge passes over up to as many empty levels that are spread over fewer than ten atoms.", "run_times": ["r²SCAN and HSE06 on the channel's crystal (4 atoms): 11 s on 16 vCPUs (Intel Xeon).", "melt, quench and vibrations of the glass with PET-MAD, 6 runs (134 atoms): 1,848 to 1,910 s each on 4 vCPUs (AMD EPYC).", "r²SCAN relaxation of the glass in the DFT code, 6 runs (134 atoms): 339 to 821 s each on 16 vCPUs (Intel Xeon).", "levels of the glass in the DFT code, once with HSE06 and twice with dielectric-dependent PBE0, 6 runs (134 atoms): 324 to 904 s each on 16 vCPUs (AMD EPYC, Intel Xeon).", "melt and quench of the insulator on the channel with PET-MAD, 10 runs (317 atoms): 910 to 1,846 s each on 16 vCPUs (AMD EPYC, Intel Xeon).", "r²SCAN relaxation of the stack in the DFT code, 10 runs (407 atoms): 368 to 1,564 s each on 16 vCPUs (Intel Xeon)."]}